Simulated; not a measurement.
{"series": "Wet etching by H₃PO₄, with 3 further water molecules: B–NHB(NH₂)₂, with NH₂ or OH on the centre", "what_changes": "the number of OH groups on the centre", "about": "These values are gathered from the members' own records, and the series may have further members that aren't given here. A pair of members is compared in the methods that have both. The methods disagree on it if two put it in opposite orders, each by more than any stated margin, and it's otherwise too close to tell if one is within that margin. Signs are counted likewise. A percentage is null where the mean size is within the margin. Agreement between methods doesn't show that they're right.", "quantities": [{"quantity": "the free-energy barrier at 25 °C, in kJ/mol, as the largest rise from the separate reactants, their complex or an intermediate", "methods_and_checks": ["Each cluster is a free molecule, whose name gives the bond that breaks after a dash, or as atoms 1 and 2 of its SMILES, and one step's rate isn't a film's etch rate. The functionals' values are def2-TZVPD single points by PySCF 2.15.1, in SMD water unless another continuum is named, on B3LYP-D4's structures, which a learned potential proposed, and with B3LYP-D4's vibrations. Any CCSD(T) is Psi4 1.11's DLPNO, with MP2's correction to the basis limit and ωB97M-V's solvation. The separate reactants are the cluster alone, and the etchant with its waters, each at 1 mol/L but for water, which is pure. Every method's barrier is along the path whose top is the lowest found by ωB97M-V, though it may start from a minimum beside that path, and every method's highest free energy is on that same path, which needn't be the lowest by the other methods. These calculations missed their check against measurements. ωB97M-V's barriers are 13 kJ/mol (17%) off on average for molecules in water, and order 49 of 53 clearly different pairs rightly, but its differences are about as far off as the measured ones are large. Against films' etch rates it's 27 kJ/mol (30%) off for Si, Ge and their compounds, and 44 (54%) too low for metals' oxides. It orders only 24 of 35 clear pairs of films rightly, and wrongly makes nitride faster than silica in dilute HF, and Ge slower than Si in H₂O₂."]}, {"quantity": "the path's highest free energy above the separate reactants at 25 °C, in kJ/mol", "methods_and_checks": ["Each cluster is a free molecule, whose name gives the bond that breaks after a dash, or as atoms 1 and 2 of its SMILES, and one step's rate isn't a film's etch rate. The functionals' values are def2-TZVPD single points by PySCF 2.15.1, in SMD water unless another continuum is named, on B3LYP-D4's structures, which a learned potential proposed, and with B3LYP-D4's vibrations. Any CCSD(T) is Psi4 1.11's DLPNO, with MP2's correction to the basis limit and ωB97M-V's solvation. The separate reactants are the cluster alone, and the etchant with its waters, each at 1 mol/L but for water, which is pure. Every method's barrier is along the path whose top is the lowest found by ωB97M-V, though it may start from a minimum beside that path, and every method's highest free energy is on that same path, which needn't be the lowest by the other methods. These calculations missed their check against measurements. ωB97M-V's barriers are 13 kJ/mol (17%) off on average for molecules in water, and order 49 of 53 clearly different pairs rightly, but its differences are about as far off as the measured ones are large. Against films' etch rates it's 27 kJ/mol (30%) off for Si, Ge and their compounds, and 44 (54%) too low for metals' oxides. It orders only 24 of 35 clear pairs of films rightly, and wrongly makes nitride faster than silica in dilute HF, and Ge slower than Si in H₂O₂."], "members": [{"member": "B(NH₂)₂–NHB(NH₂)₂", "ωB97M-V": 23.3, "PBE0-D3(BJ)": 18.1, "r²SCAN-D4": 14.5, "LC-ωPBE-D3(BJ)": 20.9, "ωB97M-V in C-PCM": 30.9}, {"member": "B(NH₂)(OH)–NHB(NH₂)₂", "ωB97M-V": 23.2, "PBE0-D3(BJ)": 19.2, "r²SCAN-D4": 14.2, "LC-ωPBE-D3(BJ)": 24.2, "ωB97M-V in C-PCM": 28.5}, {"member": "B(OH)₂–NHB(NH₂)₂", "ωB97M-V": 37.0, "PBE0-D3(BJ)": 36.8, "r²SCAN-D4": 32.5, "LC-ωPBE-D3(BJ)": 39.9, "ωB97M-V in C-PCM": 39.8}], "agreement": {"margin": 4.0, "all methods": {"on_each_member's_sign": {"agree": 3, "disagree": 0}, "on_each_pair's_order": {"agree": 2, "disagree": 0, "too_close_to_tell": 1}}, "PBE0-D3(BJ) against ωB97M-V": {"on_each_member's_sign": {"agree": 3, "disagree": 0}, "on_each_pair's_order": {"agree": 2, "disagree": 0, "too_close_to_tell": 1}, "mean_difference": -3.13, "mean_absolute_difference_as_percent_of_the_mean_size": 11.3, "mean_absolute_difference_in_changes_between_members_as_percent_of_their_mean_size": 36.2}, "r²SCAN-D4 against ωB97M-V": {"on_each_member's_sign": {"agree": 3, "disagree": 0}, "on_each_pair's_order": {"agree": 2, "disagree": 0, "too_close_to_tell": 1}, "mean_difference": -7.43, "mean_absolute_difference_as_percent_of_the_mean_size": 26.7, "mean_absolute_difference_in_changes_between_members_as_percent_of_their_mean_size": 32.6}, "LC-ωPBE-D3(BJ) against ωB97M-V": {"on_each_member's_sign": {"agree": 3, "disagree": 0}, "on_each_pair's_order": {"agree": 2, "disagree": 0, "too_close_to_tell": 1}, "mean_difference": 0.5, "mean_absolute_difference_as_percent_of_the_mean_size": 7.5, "mean_absolute_difference_in_changes_between_members_as_percent_of_their_mean_size": 38.4}, "ωB97M-V in C-PCM against ωB97M-V": {"on_each_member's_sign": {"agree": 3, "disagree": 0}, "on_each_pair's_order": {"agree": 2, "disagree": 0, "too_close_to_tell": 1}, "mean_difference": 5.23, "mean_absolute_difference_as_percent_of_the_mean_size": 18.8, "mean_absolute_difference_in_changes_between_members_as_percent_of_their_mean_size": 34.8}}}, {"quantity": "the free energy of the whole reaction with the neutral reagent, between separate molecules with no explicit water at 25 °C, in kJ/mol", "methods_and_checks": ["Each cluster is a free molecule, whose name gives the bond that breaks after a dash, or as atoms 1 and 2 of its SMILES, and one step's rate isn't a film's etch rate. The functionals' values are def2-TZVPD single points by PySCF 2.15.1, in SMD water unless another continuum is named, on B3LYP-D4's structures, which a learned potential proposed, and with B3LYP-D4's vibrations. Any CCSD(T) is Psi4 1.11's DLPNO, with MP2's correction to the basis limit and ωB97M-V's solvation. The separate reactants are the cluster alone, and the etchant with its waters, each at 1 mol/L but for water, which is pure.", "Against eight measured equilibria, ωB97M-V's net reactions are 28 kJ/mol (109%) too favourable for the four in which HF replaces a borate's OH, and 6 (47%) off on average for the rest."], "members": [{"member": "B(NH₂)₂–NHB(NH₂)₂", "note": "The form of NB(N)OP(=O)(O)O that is used has NH₃(B) and O(P) in place of the named form's NH₂(B) and OH(P), since none was found that is clearly lower by ωB97M-V.", "ωB97M-V": -47.7, "PBE0-D3(BJ)": -49.5, "r²SCAN-D4": -52.1, "LC-ωPBE-D3(BJ)": -51.7, "CCSD(T)": -46.3, "ωB97M-V in C-PCM": -38.7}, {"member": "B(NH₂)(OH)–NHB(NH₂)₂", "note": "The form of NB(O)OP(=O)(O)O that is used has NH₃(B) and O(P) in place of the named form's NH₂(B) and OH(P), since none was found that is clearly lower by ωB97M-V.", "ωB97M-V": -27.1, "PBE0-D3(BJ)": -27.8, "r²SCAN-D4": -31.9, "LC-ωPBE-D3(BJ)": -29.8, "CCSD(T)": -26.2, "ωB97M-V in C-PCM": -16.8}, {"member": "B(OH)₂–NHB(NH₂)₂", "ωB97M-V": -19.2, "PBE0-D3(BJ)": -16.7, "r²SCAN-D4": -19.2, "LC-ωPBE-D3(BJ)": -18.9, "CCSD(T)": -17.4, "ωB97M-V in C-PCM": -22.5}], "agreement": {"margin": 4.0, "all methods": {"on_each_member's_sign": {"agree": 3, "disagree": 0}, "on_each_pair's_order": {"agree": 2, "disagree": 1}}, "PBE0-D3(BJ) against ωB97M-V": {"on_each_member's_sign": {"agree": 3, "disagree": 0}, "on_each_pair's_order": {"agree": 3, "disagree": 0}, "mean_difference": 0.0, "mean_absolute_difference_as_percent_of_the_mean_size": 5.3, "mean_absolute_difference_in_changes_between_members_as_percent_of_their_mean_size": 15.1}, "r²SCAN-D4 against ωB97M-V": {"on_each_member's_sign": {"agree": 3, "disagree": 0}, "on_each_pair's_order": {"agree": 3, "disagree": 0}, "mean_difference": -3.07, "mean_absolute_difference_as_percent_of_the_mean_size": 9.8, "mean_absolute_difference_in_changes_between_members_as_percent_of_their_mean_size": 16.8}, "LC-ωPBE-D3(BJ) against ωB97M-V": {"on_each_member's_sign": {"agree": 3, "disagree": 0}, "on_each_pair's_order": {"agree": 3, "disagree": 0}, "mean_difference": -2.13, "mean_absolute_difference_as_percent_of_the_mean_size": 7.4, "mean_absolute_difference_in_changes_between_members_as_percent_of_their_mean_size": 15.1}, "CCSD(T) against ωB97M-V": {"on_each_member's_sign": {"agree": 3, "disagree": 0}, "on_each_pair's_order": {"agree": 3, "disagree": 0}, "mean_difference": 1.37, "mean_absolute_difference_as_percent_of_the_mean_size": 4.4, "mean_absolute_difference_in_changes_between_members_as_percent_of_their_mean_size": 3.2}, "ωB97M-V in C-PCM against ωB97M-V": {"on_each_member's_sign": {"agree": 3, "disagree": 0}, "on_each_pair's_order": {"agree": 2, "disagree": 1}, "mean_difference": 5.33, "mean_absolute_difference_as_percent_of_the_mean_size": 24.0, "mean_absolute_difference_in_changes_between_members_as_percent_of_their_mean_size": 47.7}}}]}